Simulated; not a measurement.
{"formula": "Gd2YMg3AgAu2", "space_group": "Amm2", "property": "relaxed structure and formation energy", "method": {"name": "r²SCAN", "program": "our DFT code", "known_error": "On alloys and other crystals with few anions or none in our tests, it missed measured formation enthalpies by 0.05 eV per atom and volumes by 1.5% on average. Its competing phases and elements may have used any of our builds. Put on one zero, their energies agreed within 0.13 meV per atom in nine of ten, but about one magnetic run in fifty ended in another state."}, "notes": ["A learned potential took the relaxation's first steps, and DFT finished it. No distortion of lower symmetry was looked for, except any that an order of spins or orbitals brings, so the crystal may be unstable against one.", "The values with spin–orbit coupling rest on a further run, with no atom moved and the spins started along c. All the others leave it out. In our tests on six compounds, our DFT code and VASP differed by 0.01 eV per atom on average in the coupling's effect on the formation energy.", "The hull is built from a list of measured and predicted phases of these elements, in the same method. Most of those were relaxed by a learned potential and then loosely by DFT, which in a few left the potential's cell as it was.", "In our tests the cohesive energies of 22 transition metals missed by 0.4 eV per atom on average, and a compound carries its elements' errors in proportion.", "The states at the Fermi level are averaged over about 0.1 eV.", "A label such as Mg1 counts that element's sites, in the structure's order.", "Our list of phases has no other structure of this formula, so none was compared.", "r²SCAN can choose the wrong magnetic order in a metal."], "structure": {"cell": {"a": 4.074, "b": 13.284, "c": 7.709}, "sites": [["Gd", "4d", 0, 0.2082, 0], ["Y", "2a", 0, 0, 0.3765], ["Mg", "2b", 0.5, 0, 0.04], ["Mg", "4e", 0.5, 0.1228, 0.6678], ["Ag", "2a", 0, 0, 0.7923], ["Au", "4e", 0.5, 0.1659, 0.293]], "relaxed_in": "r²SCAN", "before_relaxation": {"source": "a calculated one from the Open Quantum Materials Database", "space_group": "Amm2", "cell": {"a": 4.032, "b": 13.44, "c": 7.746}, "sites": [["Gd", "4d", 0, 0.2075, 0], ["Y", "2a", 0, 0, 0.3776], ["Mg", "2b", 0.5, 0, 0.0426], ["Mg", "4e", 0.5, 0.124, 0.6672], ["Ag", "2a", 0, 0, 0.7927], ["Au", "4e", 0.5, 0.1665, 0.2928]]}}, "values": {"formation_energy_eV_per_atom": -0.567, "energy_above_hull_meV_per_atom": 0, "cohesive_energy_eV_per_atom": 3.57, "band_gap_eV": 0.0, "states_at_fermi_level_per_eV_per_atom": 0.71, "unenhanced_sommerfeld_coefficient_mJ_per_K2_per_mol_of_atoms": 1.68, "density_g_per_cm3": 7.79, "volume_Å3_per_atom": 23.18, "magnetic_order": "antiferromagnetic", "kind_of_order_is_decided_in_this_method": true, "net_moment_μB_per_formula_unit": 0.0, "formation_energy_with_spin_orbit_eV_per_atom": -0.589, "band_gap_with_spin_orbit_eV": 0.0, "states_at_fermi_level_with_spin_orbit_per_eV_per_atom": 0.67, "dimensions_of_bonding": 3, "is_polar": true, "nearest_neighbours_Å": {"Mg–Ag": 2.78, "Mg–Au": 2.94, "Y–Au": 3.07, "Gd–Au": 3.08}, "neighbours": {"Gd": "4 Au (2 at 3.08 and 2 at 3.09 Å), 1 Ag at 3.20 Å and 6 Mg (2 at 3.30, 2 at 3.45 and 2 at 3.46 Å)", "Y": "4 Au at 3.07 Å, 1 Ag at 3.21 Å and 6 Mg (2 at 3.30 and 4 at 3.44 Å)", "Mg1": "2 Ag at 2.79 Å, 2 Au at 2.94 Å, 2 Y at 3.30 Å, 2 Mg at 3.30 Å and 4 Gd at 3.45 Å", "Mg2": "2 Ag at 2.78 Å, 2 Au at 2.95 and 2.97 Å, 2 Mg at 3.26 and 3.30 Å, 4 Gd (2 at 3.30 and 2 at 3.46 Å) and 2 Y at 3.44 Å", "Ag": "6 Mg (4 at 2.78 and 2 at 2.79 Å), 2 Gd at 3.20 Å and 1 Y at 3.21 Å", "Au": "3 Mg (1 at 2.94, 1 at 2.95 and 1 at 2.97 Å), 2 Y at 3.07 Å and 4 Gd (2 at 3.08 and 2 at 3.09 Å)"}, "shortest_distances_of_other_pairs_Å": {"Gd–Y": 3.99}, "lowest_mixture_of_other_formulas": [{"formula": "GdMgAu", "space_group": "P-62m", "share_of_atoms": 0.444, "formation_energy_eV_per_atom": -0.691, "structure_is_from": "the Materials Project"}, {"formula": "Y3Mg3AgAu2", "space_group": "P-62m", "share_of_atoms": 0.333, "formation_energy_eV_per_atom": -0.594, "structure_is_from": "OQMD"}, {"formula": "GdMgAg", "space_group": "P-62m", "share_of_atoms": 0.222, "formation_energy_eV_per_atom": -0.248, "structure_is_by_analogy": true}], "energy_above_that_mixture_meV_per_atom": -6}, "notes_on_the_results": {"notes": ["The formation energy is relative to ferromagnetic hcp Gd, hcp Y (ferromagnetic in r²SCAN, unlike the real metal; the moments lower that metal by about 40 meV per Y atom), hcp Mg, fcc Ag and fcc Au."]}, "run_times": {"relaxation_and_ground_state": ["The learned potential PET-OMat, first guess at the structure, which DFT may not use (9 atoms): 10 s on 4 vCPUs (AMD EPYC).", "Our DFT code, r²SCAN single point, 6 runs (9 atoms, spin-polarised): from 29 s (54 k-points) to 50 s (150 k-points, light settings) on 4 vCPUs (Intel Xeon), summing to 3.9 min.", "Our DFT code, r²SCAN single point, 13 runs (spin-polarised): from 21 s (18 atoms, 75 k-points, light settings) to 91 s (18 atoms, 144 k-points, light settings) on 16 vCPUs, summing to 8.5 min.", "Our DFT code, r²SCAN relaxation (9 atoms, 180 k-points, spin-polarised, 6 steps): 28 s on 16 vCPUs (Intel Xeon).", "Our DFT code, r²SCAN single point (18 atoms, 240 k-points, spin-polarised): 6.0 min on 16 vCPUs (Intel Xeon).", "Our DFT code, r²SCAN single point with band energies (18 atoms, 240 k-points, bands at 102 k-points, spin-polarised): 2.6 min on 16 vCPUs (Intel Xeon).", "Our DFT code, r²SCAN single point with density of states (18 atoms, 48 k-points, 384-point k-mesh for the density of states, spin-polarised): 47 s on 16 vCPUs (Intel Xeon).", "Our DFT code, r²SCAN+SOC single point with density of states (18 atoms, 48 k-points, 384-point k-mesh for the density of states): 3.4 min on 16 vCPUs (Intel Xeon).", "Together these used 6.0 vCPU-hours."]}}